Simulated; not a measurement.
{"formula": "Co4ZnAl5", "space_group": "P4/mmm", "property": "altermagnetism and spin splitting", "method": {"name": "r²SCAN", "program": "dft", "known_error": "Its classing of a given order agreed with a second analysis for all 137 antiferromagnets in our tests, so it is as sure as the calculated order and structure."}, "notes": ["The remaining notes are on the crystal's structure and ground state.", "r²SCAN puts the magnetic metals Cr, Fe and Co too low in energy beside many of their compounds, so one that has been made can seem unstable, most of all where that element is among its competing phases.", "r²SCAN can give a metal moments that are too large, or that the real one lacks, and can choose the wrong order."], "structure": {"cell": {"a": 2.883, "c": 14.505}, "sites": [["Co", "2g", 0, 0, 0.2088], ["Co", "2g", 0, 0, 0.4041], ["Zn", "1a", 0, 0, 0], ["Al", "1d", 0.5, 0.5, 0.5], ["Al", "2h", 0.5, 0.5, 0.1199], ["Al", "2h", 0.5, 0.5, 0.3087]], "relaxed_in": "r²SCAN", "starting_structure": "a calculated one from the Alexandria database"}, "values": {"is_altermagnet": false, "largest_spin_moment_within_a_sphere_μB": 0.83}, "ground_state": {"method": "r²SCAN", "program": "dft", "energy_above_hull_meV_per_atom": 37, "magnetic_order": "antiferromagnetic"}, "notes_on_the_results": {"notes": ["In the calculated order, spins are opposed in all of the Co2–Co2 pairs at 2.78 Å and in all of the Co1–Co2 pairs at 2.83 Å. An element's sites are numbered as they come in the structure. The real crystal's pattern can be another.", "It isn't an altermagnet, since an inversion takes one spin's atoms to the other's, which makes the two spins' bands the same at every k-point. None of the orders that were searched is one."]}}